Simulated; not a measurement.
{"formula": "MgGeP2", "space_group": "I-42d", "property": "band gap's change with temperature", "method": {"name": "the non-adiabatic theory of Allen, Heine and Cardona, with r²SCAN's electrons and harmonic phonons from displaced atoms in a supercell", "program": "VASP 6.6.1, with our DFT code for the Born charges, the electronic permittivity and the expansion's effect on the gap; UPET 0.3.1 for the learned potentials; phonopy 4.13.0 to test the phonons; and our own scripts for the force constants, the longest polar waves, Fröhlich's estimate and the expansion", "known_error": "In our tests on tetrahedral group IV, III–V and II–VI semiconductors, 12 slopes near 300 K were typically 12% off measurement, mostly too gentle, and 15 zero-point shifts 40% off (most against the values in Miglio et al., arXiv:2011.12765), mostly too large in size, but other crystals may err far more: in LiH the method missed nearly all of the gap's measured fall from 0 to 300 K."}, "notes": ["Each shift, and each change of the cell, is from the static crystal, whose atoms are at rest. A band edge's shift is positive upward in energy. The edges' wave vectors are the ground state's, and a real or warm crystal may order its valleys otherwise. Excitons, spin–orbit coupling and the phonons' anharmonicity are left out.", "The thermal expansion is by the quasi-harmonic approximation to first order, in the learned potential PET-OMAD, on a structure that the potential relaxed and DFT didn't. Its strains are put on the cell that is given, and DFT gives their effect on the gap.", "The phonons were calculated in one supercell, of 64 atoms and with one wave vector for its electrons, and interpolated to a mesh of 18×18×18, with a correction for longer polar waves.", "The interpolation has the atoms' dipoles but not their quadrupoles, which overstates the piezoelectric coupling to sound, and can steepen the gap's fall by a few hundredths of a meV/K.", "Fröhlich's binding, αħω, is what the field of the polar phonons alone would give a carrier at its band edge, and is only for comparison. Its mass is the square of the mean of √m over directions and over the edge's bands, a polar phonon's energy from the edge.", "The remaining notes are on the crystal's structure and ground state.", "The gap in r²SCAN is typically 20 to 30% too narrow, by our tests."], "caution": "Some of these results are doubtful; see the notes after them.", "structure": {"cell": {"a": 5.766, "c": 10.611}, "sites": [["Mg", "4a", 0, 0, 0], ["Ge", "4b", 0, 0, 0.5], ["P", "8d", 0.2805, 0.25, 0.125]], "relaxed_in": "r²SCAN", "starting_structure": "a calculated one from the Materials Project"}, "values": {"slope_at_300_K_meV_per_K": null, "zero_point_shift_meV": null, "shift_at_300_K_meV": null, "change_from_0_to_300_K_meV": null, "band_gap_at_300_K_in_r²SCAN_eV": null, "by_vibrations_at_a_fixed_lattice": {"slope_at_300_K_meV_per_K": -0.38, "zero_point_shift_meV": -75, "shift_at_300_K_meV": -150}, "valence_edge_at_a_fixed_lattice": {"at": "Γ", "slope_at_300_K_meV_per_K": 0.17, "zero_point_shift_meV": 35, "shift_at_300_K_meV": 68}, "conduction_edge_at_a_fixed_lattice": {"at": "Γ", "slope_at_300_K_meV_per_K": -0.21, "zero_point_shift_meV": -40, "shift_at_300_K_meV": -82}, "frohlich_coupling": {"hole": 0.27, "electron": 0.26}, "frohlich_binding_meV": {"hole": 13, "electron": 12}, "frohlich_mass_m_e": {"hole": 0.4, "electron": 0.36}, "mean_electronic_permittivity": 8.4, "mean_static_permittivity": 10.6, "mean_polar_phonon_meV": 49, "mean_phonon_meV": 31, "rms_displacement_along_one_axis_pm": {"Mg": {"0 K": 6.0, "300 K": 10.7}, "P": {"0 K": 5.0, "300 K": 9.1}, "Ge": {"0 K": 4.1, "300 K": 8.6}}}, "ground_state": {"method": "r²SCAN", "program": "our DFT code", "energy_above_hull_meV_per_atom": 4, "band_gap_eV": 1.73, "magnetic_order": "none"}, "notes_on_the_results": {"notes": ["The expansion changes the volume by +0.67% at 0 K and +1.15% at 300 K, by which temperature it has changed a by +0.78% and c by −0.41%.", "That would move the gap by −4 meV at 0 K and −33 meV at 300 K, with a slope of −0.106 meV/K.", "A second learned potential, PET-MAD, gives its own expansion, likewise of a structure that it relaxed, which moves the gap by +7 meV at 0 K and +8 meV at 300 K, with a slope of +0.014 meV/K.", "The two potentials differ too much for either to be trusted.", "With that expansion the gap's shifts at 0 and 300 K would be −79 and −184 meV, with a slope of −0.485 meV/K. Those totals are too unsure to be among the values, and the shifts at a fixed lattice aren't those of a real crystal.", "Halving that mesh moves the shifts at 0 and 300 K by 3 and 1 meV, and the slope by 0.02 meV/K.", "Another valley lies close to the conduction edge, and may shift differently.", "In VASP's runs for the vibrations, the gap between the wave vectors of the ground state's edges is 1.73 eV before any shift."]}, "run_times": {"this_property": ["Our DFT code, r²SCAN single point, 8 runs (8 atoms): from 7 s (5×5×5 k-mesh) to 23 s (245 k-points) on 4 vCPUs (Intel Xeon), summing to 94 s.", "Our DFT code, r²SCAN DFPT permittivity and Born charges with their ground state (8 atoms, 5×5×5 k-mesh, 6×6×6 k-mesh for the field's response in a reduced basis): 99 s on 16 vCPUs (AMD EPYC).", "The learned potential PET-OMAD, relaxation, and quasi-harmonic phonons in supercells (8-atom unit cell): 2.5 min on 4 vCPUs (AMD EPYC).", "Our DFT code, r²SCAN single point with band energies, 9 runs (8 atoms, 75 k-points): from 6 s (bands at 10 k-points) to 22 s (bands at 37 k-points) on 4 vCPUs (Intel Xeon), summing to 1.9 min.", "The learned potential PET-MAD, relaxation, and quasi-harmonic phonons in supercells (8-atom unit cell): 3.2 min on 4 vCPUs (AMD EPYC)."]}}